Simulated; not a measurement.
{"formula": "ScMg2Pd5", "space_group": "I4/mmm", "property": "Bader charges", "method": {"name": "r²SCAN, with Bader's analysis of the density", "program": "our DFT code", "known_error": "In our tests on over 100 crystals, our DFT code's and VASP's mean charges of an element differed by 0.01 e in the median, and by about 0.3 e at most, in perchlorates, where our DFT code's match a calculation with all the electrons."}, "notes": ["Sites are numbered by element in the order of the structure's list, and are given only where an element's atoms differ by 0.05 e or more.", "A Bader charge is not an oxidation state: in a salt it's usually smaller, and in an alloy it also counts how the atoms share the space.", "Our own script averages the atoms' charges, and gives any maximum of the density on a bond between two like atoms of a non-metal or metalloid to those atoms.", "Electrons between the atoms, as in an electride, count as an atom's unless the density has a maximum there."], "structure": {"cell": {"a": 4.14, "c": 14.631}, "sites": [["Sc", "2a", 0, 0, 0], ["Mg", "4e", 0, 0, 0.2514], ["Pd", "2b", 0, 0, 0.5], ["Pd", "8g", 0, 0.5, 0.1305]], "relaxed_in": "r²SCAN", "starting_structure": "a calculated one from the Alexandria database"}, "values": {"mean_charges_e": {"Sc": 1.68, "Mg": 1.57, "Pd": -0.96}, "charges_of_unlike_sites_e": {"Pd1": -0.5, "Pd2": -1.08}, "mean_basin_volumes_Å3": {"Sc": 10.2, "Mg": 5.4, "Pd": 20.9}}, "ground_state": {"method": "r²SCAN", "program": "our DFT code", "energy_above_hull_meV_per_atom": 33, "magnetic_order": "none"}, "run_times": {"this_property": ["Our DFT code, r²SCAN single point with Bader charges (8 atoms, 800 k-points): 19 s on 4 vCPUs (AMD EPYC)."]}}